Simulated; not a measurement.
{"formula": "RbKAl2Br8", "space_group": "R-3", "property": "electric field gradients and quadrupole couplings", "method": {"name": "r²SCAN+rVV10", "program": "dft", "known_error": "In our tests on 74 crystals, 83 quadrupole couplings of various elements lay typically 10% from the measured ones, and within 25% four times in five, though small ones can be far off."}, "notes": ["The gradients are for atoms at rest. Vzz is the tensor's principal value of largest size. A coupling is the size of eQVzz/h, for the isotope's tabulated quadrupole moment Q (Stone, IAEA, INDC(NDS)-0833, 2021). A site's number counts its element's sites in the structure's order.", "The remaining notes are on the crystal's structure and ground state.", "The gap of a halide in r²SCAN+rVV10 is typically 25 to 35% too narrow, by our tests."], "values": {"sites": {"Rb": {"Vzz_1e21_V_per_m2": -1.8, "asymmetry": 0.0, "isotope": "87Rb", "quadrupole_coupling_size_MHz": 5.82, "highest_NQR_line_MHz": 2.91}, "K": {"Vzz_1e21_V_per_m2": -0.028, "asymmetry": 0.0, "isotope": "39K", "quadrupole_coupling_size_MHz": 0.04, "highest_NQR_line_MHz": 0.02}, "Al": {"Vzz_1e21_V_per_m2": -0.27, "asymmetry": 0.0, "isotope": "27Al", "quadrupole_coupling_size_MHz": 0.964, "highest_NQR_line_MHz": 0.289}, "Br1": {"Vzz_1e21_V_per_m2": 26.5, "asymmetry": 0.0, "Vzz_axis": "along c (towards a neighbouring Al)", "isotope": "79Br", "quadrupole_coupling_size_MHz": 198, "highest_NQR_line_MHz": 98.9}, "Br2": {"Vzz_1e21_V_per_m2": 26.1, "asymmetry": 0.21, "Vzz_axis": "towards a neighbouring Al", "isotope": "79Br", "quadrupole_coupling_size_MHz": 195, "highest_NQR_line_MHz": 98.3}}}, "structure": {"cell": {"a": 6.985, "c": 28.955}, "sites": [["Rb", "3a", 0, 0, 0], ["K", "3b", 0, 0, 0.5], ["Al", "6c", 0, 0, 0.2575], ["Br", "6c", 0, 0, 0.3369], ["Br", "18f", -0.0032, 0.3866, 0.4357]], "relaxed_in": "r²SCAN+rVV10", "starting_structure": "a calculated one from the Alexandria database"}, "ground_state": {"method": "r²SCAN+rVV10", "program": "dft", "energy_above_hull_meV_per_atom": 8, "magnetic_order": "none"}, "notes_on_the_results": {"notes": ["By Löwdin's projections, Br1's p orbital along the axis of Vzz holds 1.64 electrons, and the two across it 1.90 each on average; Br2's p orbital along the axis of Vzz holds 1.65 electrons, and the two across it 1.91 each on average. These counts move charge from anions to cations, so they compare only between sites with like neighbours, and to about 0.03 electron. In our tests such counts followed large changes of a gradient, but not always those of about 10%."]}, "run_times": {"this_property": ["r²SCAN+rVV10 single point with electric field gradients (12 atoms, 108 k-points): 9 s on 16 vCPUs (Intel Xeon).", "r²SCAN+rVV10 single point (12 atoms, 108 k-points): 8 s on 16 vCPUs (AMD EPYC).", "Together these used 4.5 vCPU-minutes."]}}